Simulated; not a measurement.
{"formula": "Hf7TiO16", "space_group": "P1", "property": "point defect", "of": {"defect": "Al on Ti's site"}, "method": {"name": "HSE06 supercell at one k-point, with the atoms held where r²SCAN left them after a search in PBEsol, and corrected for its size", "program": "VASP 6.6.1, with our DFT code for the band gap and the permittivities, and pydefect 0.10.1 for the correction", "known_error": "Only two deep acceptors' levels were checked, which were 0.06 and 0.13 eV deeper than measured."}, "notes": ["Charges from +3 to −1 were calculated, in a supercell of 96 atoms whose images lie 10.1 Å apart. There, at one mean-value k-point, away from Γ, VASP relaxed 14 defect structures with PBEsol, and then, with r²SCAN, the best at each charge that the defect held. A relaxation stops, often at its first step in the second functional, once it is predicted to gain under 4 meV more in the first or 8 meV in the second, and that gain is counted. One that runs out of steps may have up to 50 meV left. The size correction (after Kumagai and Oba) uses a static permittivity of 22 to 30 by axis.", "VASP then ran HSE06 on four of the defect's structures and on the perfect cell, with the atoms held. Those are the states that were stable in r²SCAN or might become so, and the hybrid hasn't tested any other charge. The valence-band top is the perfect cell's highest level, moved by r²SCAN's step from its k-point to the true top, and the gap of 4.7 eV is HSE06's by our DFT code. These values leave out spin–orbit coupling, which hardly changes the ground state's gap.", "Only the nearest neighbours are listed, so longer bonds may be left out.", "In such a compound of Ti, HSE06's gap may be too wide as well as too narrow, and the levels' depths err with it.", "The remaining notes are on the crystal's structure and ground state.", "In a wide-gap oxide of Ti, V, Nb, Ta, Mo or W, the gap in r²SCAN is typically 0 to 15% below the measured edge of absorption, by our tests."], "caution": "Some of these results are doubtful; see the notes after them.", "structure": {"cell": {"a": 7.06, "b": 7.124, "c": 7.235, "alpha": 118.87, "beta": 119.17, "gamma": 90.49}, "sites": [["Hf", "1a", 0, 0, 0], ["Hf", "1a", 0.0075, 0.5163, 0.0634], ["Hf", "1a", 0.0269, 0.5351, 0.5632], ["Hf", "1a", 0.4781, 0.4805, 0.4979], ["Hf", "1a", 0.4913, 0.5043, 0.9958], ["Hf", "1a", 0.5164, 0.0303, 0.5565], ["Hf", "1a", 0.9709, 0.9864, 0.4948], ["Ti", "1a", 0.5167, 0.0335, 0.071], ["O", "1a", 0.0901, 0.3517, 0.2545], ["O", "1a", 0.1578, 0.5201, 0.8902], ["O", "1a", 0.1704, 0.915, 0.8098], ["O", "1a", 0.2937, 0.1664, 0.6597], ["O", "1a", 0.3516, 0.706, 0.3921], ["O", "1a", 0.3646, 0.1249, 0.3001], ["O", "1a", 0.3793, 0.6273, 0.7487], ["O", "1a", 0.4819, 0.3355, 0.1593], ["O", "1a", 0.5891, 0.8594, 0.2433], ["O", "1a", 0.6491, 0.0246, 0.9026], ["O", "1a", 0.6568, 0.4096, 0.7998], ["O", "1a", 0.8001, 0.6686, 0.6678], ["O", "1a", 0.8363, 0.2129, 0.3938], ["O", "1a", 0.8638, 0.6293, 0.3029], ["O", "1a", 0.8755, 0.1294, 0.7555], ["O", "1a", 0.9851, 0.8443, 0.1669]], "relaxed_in": "r²SCAN", "starting_structure": "an ordered model of a disordered alloy, made by putting other elements into a structure from the Materials Project or the Crystallography Open Database and relaxing it with the learned potential PET-OMat"}, "values": {"host_band_gap_eV": 4.75, "stable_charges": null, "transition_levels": [{"charges": "+2/0", "above_valence_band_eV": null, "below_conduction_band_eV": null}, {"charges": "0/-1", "above_valence_band_eV": 1.0, "below_conduction_band_eV": 3.75}]}, "ground_state": {"method": "r²SCAN", "program": "our DFT code", "energy_above_hull_meV_per_atom": 38, "magnetic_order": "none"}, "notes_on_the_results": {"notes": ["The study in r²SCAN has these doubts. The closed shell at a charge of +1 came out unstable beside a stable open one, from whose structure it wasn't started. So a lower form or spin of it may have been missed, and its energy and levels aren't settled. The hybrid ran only on its structures, so a level beside a charge of +1 isn't settled here either.", "As the Fermi level rises through the gap, the defect's charge seems to go from +2 to 0, then −1. (+2/0) isn't settled, and came out 0.62 eV above the valence-band top and 4.13 eV below the conduction-band bottom. It takes more than one electron at once (negative U), and there the charge +1 lies 0.11 eV higher. (0/−1) lies 1.00 eV above the valence-band top and 3.75 eV below the conduction-band bottom.", "Counting from the valence-band top, the study from r²SCAN's energies, in the same gap, has (+2/0) at 0.50 eV; (0/−1) at 1.03 eV. Not all of that study's levels are settled.", "At a charge of −1, it has 6 O at 1.90 to 2.13 Å, where Ti had 6 O at 1.84 to 2.24 Å. At a charge of 0, with one unpaired electron and 73% of the atoms' spin on one O, it has 6 O at 1.91 to 1.98 Å, where Ti had 6 O at 1.84 to 2.24 Å, and lies 0.3 Å off the site. At a charge of +2, with one unpaired electron and 74% of the atoms' spin on two O, it has 6 O at 1.82 to 2.00 Å, where Ti had 6 O at 1.84 to 2.24 Å, and lies 0.4 Å off the site, and one O atom has moved 1.1 Å off its site.", "At a charge of +2, HSE06 leaves a force of 1.8 eV/Å, net of any in the perfect cell, on an atom, so that state might gain up to some tenths of an eV by relaxing."]}, "run_times": {"this_property": ["Our DFT code, r²SCAN single point (24 atoms, 48 k-points): 14 s on 16 vCPUs (AMD EPYC).", "Our DFT code, HSE06 single point with band energies (24 atoms, 3×3×3 k-mesh, bands at 2 k-points): 3.2 min on 16 vCPUs (AMD EPYC).", "Our DFT code, r²SCAN single point with band energies (24 atoms, 4×4×4 k-mesh, bands at 4 k-points): 16 s on 16 vCPUs (AMD EPYC).", "Our DFT code, r²SCAN DFPT Γ-point phonons, permittivity and Born charges with their ground state (24 atoms, 48 k-points, further k-points of its own for the field's response): 3.3 min on 16 vCPUs (AMD EPYC).", "pydefect, finite-size charge corrections, 18 runs: 2 to 4 s each on 4 vCPUs, summing to 49 s.", "Its runs, timed or not, include those on the perfect crystal, and the semilocal search for the defect's structures."]}}